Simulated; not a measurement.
{"conductor": "TaP (TaAs type)", "space_group": "I4_1md (109)", "shape": "a free-standing wire along [110]", "atoms_in_the_bare_cut's_repeat": "Ta2P2", "nominal_diameter_nm_at_r²SCAN's_lattice": 0.41, "series": ["The wires of TaP (TaAs type) along [110]"], "about": "The ballistic conductance counts the channels that are open along the current, with the atoms at rest. It's the most that this perfect periodic structure could pass, with ideal contacts, and isn't a resistivity: a real line conducts far less once it's longer than a mean free path, and roughness can scatter its surface's states most.", "method": "Plane-wave PAW DFT in VASP, in r²SCAN, PBEsol and RPBE, at 450 eV, with the datasets P and Ta_pv, about 11 Å of vacuum and no dipole correction. The structure is r²SCAN's, and in PBEsol and RPBE it's scaled evenly to that method's own bulk volume, without being relaxed again. The self-consistent run, which gives the work function, has a Gaussian smearing of 0.06 eV, and k-points that span 60 Å or more. In its fixed potential we took the bands and their slopes at 80 k-points in r²SCAN, on a mesh that is 8 times as fine near the Fermi level. Our own script then continued each level linearly across its cell of that mesh, found the chemical potential at 300 K, and averaged the number of open channels over the electrons' energies. The bulk's values are calculated likewise, along the same direction, with our tests' finer mesh and shorter step, which may still leave them a few per cent too high. The nominal diameter and cross-section are those of a cylinder that holds the conductor's atoms at the bulk's mean volume for an atom. The excess energy is at 0 K, over as much of the bulk crystal as its atoms make. 1 fΩ m² is 10⁻¹⁵ Ω m², and one quantum is 77.5 µS.", "structure_found_by": "Of the round cuts of about this diameter through the crystal, we took the one that breaks the fewest bonds for its girth and keeps near the formula, by a count of bonds and not by DFT. It keeps r²SCAN's bulk lattice along its axis, in the shortest repeat. PBEsol relaxed all its atoms, both as cut and from a shaken start with no symmetry. The shaken one ended no lower, to within 4 meV, so r²SCAN then relaxed the other. Longer repeats and other packings weren't searched, so it needn't be the lowest form, and a real wire might reconstruct or break up. r²SCAN's relaxation has 0.1 eV of smearing, and k-points that span 40 Å or more. With those it also tried a start with parallel moments and one with mixed signs. The cell is 0.394 eV lower with moments, so it was relaxed again with them, and the other methods start from those. Each method's final run also started from larger moments, whose state is taken, with no further relaxation, if it's over 3 meV lower. r²SCAN was also searched again with its final run's settings, from parallel and mixed moments, and the lowest settled state is taken if it's over 3 meV lower, in that method alone and with no further relaxation. Another magnetic order may be lower still.", "tests": "Our sums gave free electrons' exact conductance within 1% in one, two and three dimensions, but they can miscount at a node or a small gap, usually upwards, unless the mesh there is very fine. Several metals' bulk conductances are within about 1% of those that a second code, our DFT code, gave by another method, and CoSi's and CuAl2's within 3%. A finer mesh moved most tested bulks' by at most about 1%. In six wires, of Cu, Ru, Mo, NiAl, CoSi and NbAs, a cutoff of 600 eV, 5 Å more vacuum or denser k-points in the self-consistent run moved r²SCAN's conductance by at most 1.3%, its excess energy by 0.2% and its work function by 0.09 eV (2%). Two other settings matter more. ", "lab_check": "The conductance hasn't been checked against measurements. The work functions missed our check, on 24 clean faces of ten elements, in films of 1.5 nm or more, against Derry, Kern and Worth's recommended values (as arXiv:1902.07811 quotes them). On average r²SCAN's were 0.28 eV (5.9%) off, PBEsol's 0.20 eV (4.2%) and RPBE's 0.41 eV (8.7%), mostly too low, where our mark was 5%. Their changes between faces were 38 to 43% off, against a mark of 35%, though about 89% had the right sign.", "doubts": ["Some of these results are doubtful; see the notes after them."], "results": {"r²SCAN": {"ballistic_conductance_along": {"[110]": {"in_quanta_of_2e2_over_h": 2.0, "per_area_of_the_cross_section_per_fOhm_m2": 1.16, "the_bulk's_per_fOhm_m2": 0.0516, "over_the_bulk's": 22.4, "quanta_with_the_chemical_potential_shifted_by_eV": {"-0.2": 1.26, "-0.1": 1.89, "+0.1": 2.0, "+0.2": 2.01}, "percent_in_the_up_spin": 50, "conductivity_over_the_bulk's_if_all_states_had_one_lifetime": 33.4}}, "density_of_states_at_the_chemical_potential_per_eV_and_atom_of_the_conductor": 0.441, "the_bulk's_density_of_states": 0.0328, "work_function_eV": 4.52, "excess_energy_eV_per_atom": 1.955, "excess_energy_per_nominal_surface_J_m2": 2.05, "moments_in_the_atoms'_spheres_muB": {"least": -0.7, "most": 0.7, "sum": 0.0}}, "PBEsol": {"lengths_scaled_by": 0.994, "ballistic_conductance_along": {"[110]": {"in_quanta_of_2e2_over_h": 2.03, "per_area_of_the_cross_section_per_fOhm_m2": 1.19, "the_bulk's_per_fOhm_m2": 0.0516, "over_the_bulk's": 23.0, "quanta_with_the_chemical_potential_shifted_by_eV": {"-0.2": 2.25, "-0.1": 2.51, "+0.1": 2.0, "+0.2": 2.0}, "percent_in_the_up_spin": 50, "conductivity_over_the_bulk's_if_all_states_had_one_lifetime": 28.7}}, "density_of_states_at_the_chemical_potential_per_eV_and_atom_of_the_conductor": 0.549, "the_bulk's_density_of_states": 0.0335, "work_function_eV": 4.64, "excess_energy_eV_per_atom": 2.218, "excess_energy_per_nominal_surface_J_m2": 2.36, "moments_in_the_atoms'_spheres_muB": {"least": -0.58, "most": 0.59, "sum": 0.01}}, "RPBE": {"lengths_scaled_by": 1.0073, "ballistic_conductance_along": {"[110]": {"in_quanta_of_2e2_over_h": 2.0, "per_area_of_the_cross_section_per_fOhm_m2": 1.14, "the_bulk's_per_fOhm_m2": 0.0509, "over_the_bulk's": 22.4, "quanta_with_the_chemical_potential_shifted_by_eV": {"-0.2": 1.29, "-0.1": 1.9, "+0.1": 2.0, "+0.2": 2.0}, "percent_in_the_up_spin": 50, "conductivity_over_the_bulk's_if_all_states_had_one_lifetime": 32.5}}, "density_of_states_at_the_chemical_potential_per_eV_and_atom_of_the_conductor": 0.466, "the_bulk's_density_of_states": 0.036, "work_function_eV": 4.45, "excess_energy_eV_per_atom": 1.731, "excess_energy_per_nominal_surface_J_m2": 1.79, "moments_in_the_atoms'_spheres_muB": {"least": -0.66, "most": 0.67, "sum": 0.01}}, "PBEsol+SOC": {"no_result": "It's magnetic in PBEsol, and we added spin–orbit coupling only where there are no moments."}}, "agreement_on_the_conductance_per_area": {"[110]": {"range_across_methods_as_percent_of_their_mean": 4, "it_is": "above the bulk's in every method"}}, "inside_the_wire": {"about": "In r²SCAN. The shares of the conductance along [110] weigh each state by its projections on the atoms' spheres, which favour d orbitals.", "a_bond_joins_atoms_of_the_ideal_cut_within_A": 3.03, "percent_of_the_bulk's_bonds_lost": 50, "mean_change_in_a_bond's_length_percent": -4.5, "widest_distance_across_between_nuclei_A": 3.0, "percent_of_atoms_that_lost_a_bond": 100, "percent_of_the_conductance_on_those": 100}, "structure_in_r²SCAN": {"repeat_A": [[4.702, 0.0, 0.0]], "currents'_directions": {"[110]": [1.0, 0.0, 0.0]}, "atoms_A": [["Ta", 3.527, 2.502, 5.922], ["P", 1.176, 1.882, 5.757], ["Ta", 1.175, 4.247, 5.986], ["P", 3.527, 4.87, 5.717]], "their_moments_muB": [0.79, -0.01, -0.56, -0.01]}, "notes_on_the_results": {"doubts": ["It has moments in r²SCAN, unlike the bulk in these runs. r²SCAN tends to overestimate a metal's moments, so they may be too large or spurious."]}, "run_times": ["r²SCAN relaxation of a bulk crystal, in VASP, 2 runs (4 atoms): 54 to 181 s each on 16 vCPUs (AMD EPYC, Intel Xeon).", "r²SCAN bands of a bulk crystal, in VASP (4 atoms): 4,726 s on 32 vCPUs (Intel Xeon).", "PBEsol relaxation of a bulk crystal, in VASP, 2 runs (4 atoms): 17 to 97 s each on 16 vCPUs (AMD EPYC).", "PBEsol bands of a bulk crystal, in VASP (4 atoms): 1,688 s on 32 vCPUs (Intel Xeon).", "RPBE relaxation of a bulk crystal, in VASP, 2 runs (4 atoms): 16 to 93 s each on 16 vCPUs (AMD EPYC, Intel Xeon).", "RPBE bands of a bulk crystal, in VASP (4 atoms): 1,651 s on 32 vCPUs (Intel Xeon).", "PBEsol bands with spin–orbit coupling of a bulk crystal, in VASP (4 atoms): 15,539 s on 32 vCPUs (Intel Xeon).", "PBEsol relaxation of a wire, in VASP, 2 runs (4 atoms): 56 to 81 s each on 16 vCPUs (AMD EPYC).", "r²SCAN relaxation of a wire, in VASP, 2 runs (4 atoms): 50 to 190 s each on 16 vCPUs (AMD EPYC).", "r²SCAN single point of a wire, in VASP, 5 runs (4 atoms): 70 to 148 s each on 16 vCPUs (AMD EPYC, Intel Xeon).", "r²SCAN relaxation of a wire, in VASP, which ended unfinished (4 atoms): 317 s on 16 vCPUs (AMD EPYC).", "r²SCAN bands of a wire, in VASP (4 atoms): 345 s on 16 vCPUs (AMD EPYC).", "r²SCAN single point of a bulk crystal, in VASP (4 atoms): 210 s on 16 vCPUs (Intel Xeon).", "PBEsol bands of a wire, in VASP (4 atoms): 298 s on 16 vCPUs (AMD EPYC).", "PBEsol single point of a wire, in VASP (4 atoms): 31 s on 16 vCPUs (AMD EPYC).", "PBEsol single point of a bulk crystal, in VASP (4 atoms): 154 s on 16 vCPUs (Intel Xeon).", "RPBE bands of a wire, in VASP (4 atoms): 266 s on 16 vCPUs (AMD EPYC).", "RPBE single point of a wire, in VASP (4 atoms): 34 s on 16 vCPUs (AMD EPYC).", "RPBE single point of a bulk crystal, in VASP (4 atoms): 152 s on 16 vCPUs (AMD EPYC)."]}